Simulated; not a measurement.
{"formula": "CaGe2", "space_group": "P-3m1", "property": "orbital make-up of the electronic states", "method": {"name": "r²SCAN, with Löwdin's projections of the states", "program": "our DFT code", "known_error": "In our tests on 61 crystals, our DFT code and VASP agreed within 0.05 eV on a centre and 1 point on a share nine times in ten, but another choice of orbitals often changes a share by 10 to 60% of itself, and typically moves a centre by 0.1 eV, or by 0.3 for an early metal's d and 0.7 for a metal's p."}, "notes": ["Our DFT code projects the states on free atoms' orbitals, made orthogonal by Löwdin's method, and our own script averages over energy, so counts and shares are approximate.", "A shell's centre is the mean energy of the middle 80% of its filled states, over all its element's atoms, and its marks are the means around their 10% and 90% points. Its count includes its share of the bonds, so a formally empty shell has one too.", "Energies are from the Fermi level, and states are counted down to −17 eV. A shell may have gaps between its marks, so its centre is a mean and needn't be a level. Weight in a distant band can pull a mark far out, and the centre too.", "Densities of states are of both spins, and are converged to about 5%, except beside narrow peaks and in dips. Those at the Fermi level are averaged over about 0.1 eV, so beside a steep edge they take in its tail.", "The rest of the states lies in shells that aren't named, such as most elements' outer s, or in no orbital, as between the atoms. Most metals' empty p shells aren't projected on, so their neighbours' counts and shares take in part of that weight.", "The empty d shell of Ca is projected on for the shares, and not for the counts.", "The d shell of Ca is wide enough to take in part of the neighbours' states, so its weight at the Fermi level can be too high."], "values": {"filled_shells": {"Ge 4s": {"electrons_per_atom": 1.5, "centre_eV": -9.14, "lower_mark_eV": -11.9, "upper_mark_eV": -4.8}, "Ge 4p": {"electrons_per_atom": 3.1, "centre_eV": -3.49, "lower_mark_eV": -8.3, "upper_mark_eV": -1.7}}, "states_at_the_fermi_level_per_eV_per_atom": 0.13, "mean_states_per_eV_per_atom_in_ranges_from_the_fermi_level": {"−1.5 to 0 eV": 0.12, "−0.3 to 0 eV": 0.052, "0 to 0.3 eV": 0.32, "0 to 1.5 eV": 0.53}, "shares_at_the_fermi_level_percent": {"Ca 3d": 49, "Ge 4p": 30, "Ge 4s": 9, "the rest": 12}, "states_at_the_fermi_level_per_eV_per_atom_of_its_element": {"Ca 3d": 0.19, "Ge 4s": 0.017, "Ge 4p": 0.057}}, "structure": {"cell": {"a": 3.986, "c": 20.63}, "sites": [["Ca", "2c", 0, 0, 0.1198], ["Ca", "2d", "1/3", "2/3", 0.3733], ["Ge", "2c", 0, 0, 0.2729], ["Ge", "2d", "1/3", "2/3", 0.2198], ["Ge", "2d", "1/3", "2/3", 0.5266], ["Ge", "2d", "1/3", "2/3", 0.9751]], "relaxed_in": "r²SCAN", "starting_structure": "a calculated one from the Open Quantum Materials Database"}, "ground_state": {"method": "r²SCAN", "program": "our DFT code", "energy_above_hull_meV_per_atom": 0, "magnetic_order": "none"}, "notes_on_the_results": {"notes": ["Within 1.5 eV of the Fermi level the density of states, per eV and atom and averaged over about 0.1 eV, is highest (0.75) at +1.45 eV. Within 1.5 eV of the Fermi level it is lowest (0.034) at −0.25 eV."]}, "run_times": {"this_property": ["Our DFT code, r²SCAN single point with density of states, 2 runs (12 atoms, 300 k-points, 1,444-point k-mesh for the density of states): 26 to 31 s each on 16 vCPUs (AMD EPYC).", "Of these, the runs added for the analysis of the shells (methods run: r²SCAN) used 6.9 vCPU-minutes.", "Of these, the runs added for the analysis of the Fermi level (methods run: r²SCAN) used 8.3 vCPU-minutes.", "A calculation may also rest on runs that weren't added for it."]}}